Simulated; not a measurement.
{"formula": "V2O3", "space_group": "Iba2", "property": "a calculation that gave no result", "of": {"calculation": "magnetocrystalline anisotropy", "settings": {"functional": "r2SCAN", "self-consistent": false}}, "method": {"name": "magnetocrystalline anisotropy, for the crystal as relaxed in r²SCAN+U (U = 1 eV on V)", "program": "dft"}, "notes": ["The remaining notes are on the crystal's structure and ground state.", "The crystal's structure is within 0.1 Å of space group Ibca.", "In our tests on oxides, the gap in r²SCAN with a U missed measured ones by 0.5 eV on average, and was about as often too wide as too narrow.", "r²SCAN+U can choose the wrong magnetic order, or give one to a crystal that really has none.", "With a U, an order of the d orbitals can distort a crystal far more than it really does."], "caution": "The crystal's structure or ground state is in some doubt; see the notes after the results.", "structure": {"cell": {"a": 9.404, "b": 9.488, "c": 9.328}, "sites": [["V", "4a", 0, 0, 0], ["V", "4b", 0, 0.5, 0.0611], ["V", "8c", 0.0017, 0.2492, 0.2802], ["V", "8c", 0.2168, 0.2499, 0.0297], ["V", "8c", 0.2489, 0.4688, 0.7807], ["O", "8c", 0.0931, 0.3915, 0.9057], ["O", "8c", 0.0944, 0.1076, 0.154], ["O", "8c", 0.1318, 0.3501, 0.6345], ["O", "8c", 0.1328, 0.1482, 0.4271], ["O", "8c", 0.1401, 0.1211, 0.8761], ["O", "8c", 0.1408, 0.3791, 0.1835]], "relaxed_in": "r²SCAN+U (U = 1 eV on V)", "starting_structure": "a calculated one from the Materials Project"}, "ground_state": {"method": "r²SCAN+U", "program": "dft", "energy_above_hull_meV_per_atom": 0, "magnetic_order": "antiferromagnetic", "kind_of_order_is_decided_in_this_method": false}, "notes_on_the_results": {"notes": ["The anisotropy is not settled, since the spins' response to spin–orbit coupling comes out unstable. An unstable response may be the method's fault, or the calculated collinear order may be no minimum.", "The remaining notes are on the crystal's structure and ground state.", "The crystal's relaxation began in space group Ia-3 with 40 atoms in the primitive cell, and didn't keep that symmetry.", "The magnetic order is undecided, since the lowest states are too close to rank with confidence."]}, "run_times": {"this_calculation": ["r²SCAN single point with force-theorem magnetic anisotropy, stopped by an error, 3 runs (40 atoms, 32 k-points, spin-polarised): 2.6 to 4.8 min each on 16 vCPUs (AMD EPYC), summing to 11 min."]}}